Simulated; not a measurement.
{"material": "amorphous Si₅₁Ta₃₁Hf₁₈ oxide", "family": "optical oxide films and glasses", "design": {"base": "Si", "second": "Ta", "second_percent": 31, "third": "Hf", "third_percent": 18, "fourth": null, "fourth_percent": 0}, "nominal_atomic_percent": {"Hf": 5.71, "O": 68.3, "Si": 16.16, "Ta": 9.83}, "method": "One cell of this glass, which learned potentials quenched from the melt and DFT then relaxed. One cell's values scatter about the glass's. Springs kept the hot anions from pairing. So fast a quench leaves more disorder than a real glass has, and the composition may really crystallise or unmix. VASP then calculated the cells in r²SCAN+rVV10 at one k-point, without spin. A learned potential proposes how the ions follow a strain or a field, and directions in which it slides are pinned. That can leave one cell's modulus a fifth too high. The moduli are Voigt's averages, an upper bound. Neighbours are counted within 1.32 times the cation's usual distance to its three nearest anions, and their means are over the cations. The mean bond length averages each kind of bond's median. The formation energy is from the elements' crystals and molecules, with no correction. The electrons' responses are plain r²SCAN's. The spectrum is of independent electrons on a finer mesh, with the empty bands raised by HSE06's shift. Tauc's line is fitted where α is 30,000 to 200,000 per cm, and no gap is given where it ends well below the cells' lowest transitions. The index is at 633 nm, from ε∞ in a finite field, with that spectrum's dispersion.", "check_against_measurements": {"summary": "Against measurements on dense films and bulk glasses of oxides and oxynitrides, this method's mean error, and its root-mean-square error in a change, were: density 1% low and 5% (45 cases); Young's modulus 18% low and 21% (29 cases); index 1% high and 3% (34 cases); dielectric constant κ 3% low and 37% (76 cases); Tauc gap 13% low and 23% (31 cases, and 1 with no value). Over amorphous materials of all sorts, they were 1% high and 2% for 50 bond lengths, and 1% high and 13% for 53 coordination numbers. No formation energy or thermal conductivity was compared.", "properties": {"density": {"bar": "met", "least_change_taken_as_resolved": "12%"}, "Young's modulus": {"bar": "missed, with an error in a change of 21% (23% among films), against a bar of 11% and 64% for predicting no change", "least_change_taken_as_resolved": "26%"}, "refractive index": {"bar": "missed, with an error in a change of 4.1% among films, against a bar of 3.5% and 19% for predicting no change", "least_change_taken_as_resolved": "7%"}, "dielectric constant κ": {"bar": "missed, with an error in a change of 37% (45% among films), against a bar of 15% and 90% for predicting no change", "least_change_taken_as_resolved": "57%"}, "Tauc gap": {"bar": "missed, with an error in a change of 23%, against a bar of 9% and 39% for predicting no change", "least_change_taken_as_resolved": "26%"}, "mean bond length": {"bar": "missed, with an error in a change of 2.7% among films, against a bar of 2% and 22% for predicting no change", "least_change_taken_as_resolved": "4%"}, "mean coordination number": {"bar": "missed, with an error in a change of 13% (15% among films), against a bar of 10% and 69% for predicting no change", "least_change_taken_as_resolved": "17%"}}}, "atoms_in_the_cell": {"Hf": 6, "O": 71, "Si": 17, "Ta": 10}, "density_g_per_cm3": 4.816, "youngs_modulus_gpa": 71.027, "mean_coordination": 4.697, "mean_bond_length_angstrom": 1.821, "formation_energy_ev_per_atom": -3.072, "bulk_modulus_gpa": 49.819, "shear_modulus_gpa": 28.132, "failures": [], "structure_from_the_learned_potential": {"cubic_cell_side_angstrom": 11.625, "positions_angstrom": {"Hf": [[8.941, 5.314, 4.747], [10.972, 3.181, 2.814], [4.782, 6.933, 5.187], [2.574, 4.177, 8.388], [10.748, 6.408, 7.734], [5.937, 3.643, 4.994]], "O": [[10.893, 7.258, 1.336], [0.092, 9.985, 11.272], [3.168, 7.549, 6.06], [2.989, 1.867, 0.692], [7.505, 4.294, 6.174], [10.448, 3.185, 0.913], [6.935, 9.233, 7.777], [2.381, 0.586, 5.152], [3.441, 0.548, 10.083], [5.097, 10.341, 0.865], [4.553, 3.91, 8.497], [9.626, 1.928, 3.748], [5.058, 2.732, 1.826], [4.582, 7.186, 3.244], [4.61, 11.009, 5.281], [9.876, 11.488, 1.075], [10.959, 3.128, 10.031], [2.244, 3.427, 6.614], [0.488, 5.034, 0.056], [0.319, 1.444, 2.13], [9.656, 6.436, 6.153], [6.539, 0.977, 0.7], [4.518, 7.743, 0.664], [8.691, 2.071, 6.538], [7.349, 3.49, 0.868], [9.232, 6.913, 3.543], [10.255, 3.89, 5.159], [6.18, 6.56, 6.811], [9.485, 4.116, 8.025], [3.076, 5.722, 1.581], [2.235, 2.877, 9.891], [1.507, 7.727, 2.741], [9.559, 5.124, 10.886], [2.435, 8.752, 8.271], [5.77, 5.613, 1.482], [8.091, 11.259, 2.973], [0.573, 2.378, 4.657], [2.699, 9.883, 3.872], [3.787, 0.545, 2.926], [5.981, 11.206, 10.194], [8.338, 6.634, 1.133], [10.951, 7.226, 9.631], [6.954, 2.022, 4.241], [7.122, 3.189, 8.538], [7.644, 10.304, 0.481], [0.581, 10.287, 2.349], [1.018, 0.782, 11.158], [5.566, 2.789, 10.687], [5.965, 8.694, 5.267], [0.467, 4.898, 2.748], [4.495, 10.473, 8.209], [9.226, 9.09, 2.163], [11.285, 2.206, 7.511], [7.365, 11.192, 5.762], [4.544, 5.0, 5.091], [4.456, 2.356, 5.387], [0.291, 4.722, 8.182], [2.709, 9.61, 1.284], [9.364, 8.38, 11.18], [6.972, 5.027, 3.77], [8.699, 7.002, 8.513], [6.922, 6.818, 10.199], [5.294, 1.374, 8.424], [10.029, 0.272, 5.457], [3.639, 9.478, 10.498], [2.637, 6.116, 8.222], [9.199, 4.45, 2.762], [2.838, 2.949, 3.208], [1.431, 7.45, 0.021], [4.891, 7.907, 8.8], [0.635, 7.367, 6.989]], "Si": [[6.088, 2.509, 0.577], [6.306, 11.11, 0.15], [4.759, 0.118, 9.279], [1.85, 9.295, 2.613], [2.203, 7.409, 7.351], [4.483, 6.554, 1.772], [8.187, 3.37, 7.342], [8.716, 10.52, 1.662], [2.388, 1.571, 10.829], [10.94, 3.452, 8.472], [3.831, 9.086, 8.97], [10.82, 4.125, 11.323], [3.995, 9.24, 0.431], [5.619, 2.861, 9.052], [9.442, 7.506, 2.091], [3.392, 11.284, 4.26], [3.633, 1.994, 2.154]], "Ta": [[8.289, 0.749, 4.466], [6.695, 7.459, 8.303], [1.23, 6.14, 1.561], [7.557, 5.022, 1.928], [10.64, 2.02, 5.697], [2.607, 2.45, 5.059], [0.121, 11.602, 1.041], [11.418, 8.204, 11.22], [5.974, 10.154, 6.299], [8.785, 6.799, 10.452]]}}, "structure_relaxed_by_dft": {"cubic_cell_side_angstrom": 11.572, "positions_angstrom": {"Hf": [[8.889, 5.282, 4.731], [10.951, 3.148, 2.819], [4.739, 6.896, 5.128], [2.575, 4.222, 8.384], [10.652, 6.321, 7.692], [5.896, 3.618, 4.98]], "O": [[10.861, 7.215, 1.321], [0.107, 9.936, 11.204], [3.121, 7.508, 5.998], [3.006, 1.855, 0.694], [7.473, 4.261, 6.161], [10.402, 3.105, 0.926], [6.924, 9.141, 7.725], [2.348, 0.611, 5.181], [3.439, 0.579, 10.008], [5.06, 10.296, 0.843], [4.566, 3.949, 8.462], [9.587, 1.929, 3.754], [5.061, 2.726, 1.858], [4.563, 7.177, 3.184], [4.573, 10.949, 5.282], [9.829, 11.477, 1.045], [10.91, 3.07, 9.999], [2.264, 3.45, 6.616], [0.473, 4.984, 0.072], [0.38, 1.422, 2.133], [9.553, 6.435, 6.119], [6.512, 0.967, 0.694], [4.468, 7.705, 0.604], [8.672, 2.042, 6.56], [7.358, 3.46, 0.882], [9.144, 6.885, 3.507], [10.196, 3.866, 5.197], [6.108, 6.493, 6.747], [9.504, 4.123, 7.978], [3.076, 5.661, 1.554], [2.234, 2.912, 9.873], [1.506, 7.671, 2.738], [9.49, 5.055, 10.861], [2.394, 8.779, 8.168], [5.765, 5.588, 1.438], [8.027, 11.205, 2.932], [0.577, 2.394, 4.642], [2.637, 9.853, 3.892], [3.758, 0.552, 2.945], [5.963, 11.151, 10.12], [8.309, 6.626, 1.098], [10.888, 7.126, 9.581], [6.935, 2.032, 4.216], [7.142, 3.219, 8.562], [7.614, 10.239, 0.446], [0.521, 10.207, 2.347], [1.024, 0.788, 11.09], [5.537, 2.806, 10.664], [5.934, 8.646, 5.222], [0.475, 4.864, 2.765], [4.482, 10.449, 8.144], [9.222, 9.071, 2.128], [11.276, 2.164, 7.488], [7.325, 11.145, 5.751], [4.478, 4.958, 4.993], [4.454, 2.31, 5.39], [0.347, 4.686, 8.18], [2.678, 9.585, 1.298], [9.339, 8.346, 11.107], [6.938, 5.011, 3.756], [8.63, 6.913, 8.473], [6.865, 6.762, 10.161], [5.315, 1.411, 8.378], [9.971, 0.234, 5.407], [3.565, 9.468, 10.432], [2.625, 6.159, 8.222], [9.193, 4.439, 2.753], [2.83, 2.974, 3.2], [1.449, 7.396, 0.007], [4.841, 7.893, 8.75], [0.587, 7.3, 6.953]], "Si": [[6.078, 2.505, 0.597], [6.276, 11.054, 0.131], [4.756, 0.151, 9.208], [1.815, 9.249, 2.626], [2.155, 7.402, 7.295], [4.469, 6.522, 1.721], [8.178, 3.366, 7.335], [8.683, 10.487, 1.622], [2.391, 1.586, 10.78], [10.948, 3.41, 8.447], [3.782, 9.075, 8.904], [10.757, 4.063, 11.289], [3.944, 9.207, 0.411], [5.619, 2.895, 9.033], [9.407, 7.483, 2.067], [3.346, 11.249, 4.283], [3.622, 1.998, 2.166]], "Ta": [[8.241, 0.721, 4.44], [6.633, 7.379, 8.256], [1.23, 6.095, 1.56], [7.543, 5.008, 1.922], [10.59, 1.985, 5.686], [2.6, 2.479, 5.054], [0.135, 11.542, 1.026], [11.384, 8.151, 11.139], [5.938, 10.092, 6.286], [8.732, 6.744, 10.427]]}}, "run_times": ["melt and quench on the learned potential PET-MAD-S 1.6 (with VASP's single points, to correct its pressure), 4 runs (98 to 101 atoms): 5,416 to 7,381 s each on 4 vCPUs (AMD EPYC, Intel Xeon).", "r²SCAN+rVV10 relaxation in VASP, 6 runs (98 to 104 atoms): 418 to 1,033 s each on 16 vCPUs (AMD EPYC, Intel Xeon).", "r²SCAN response to a field in VASP, 4 runs (98 to 104 atoms): 1,715 to 2,877 s each on 16 vCPUs (AMD EPYC).", "r²SCAN+rVV10 force constants in VASP, 4 runs (98 to 104 atoms): 538 to 915 s each on 16 vCPUs (AMD EPYC, Intel Xeon).", "r²SCAN+rVV10 elastic constants in VASP, 6 runs (98 to 104 atoms): 867 to 1,376 s each on 16 vCPUs (AMD EPYC, Intel Xeon).", "HSE06 levels in VASP, 4 runs (98 to 104 atoms): 210 to 261 s each on 16 vCPUs (AMD EPYC, Intel Xeon).", "r²SCAN optical spectrum in VASP, 4 runs (98 to 104 atoms): 543 to 1,136 s each on 16 vCPUs (AMD EPYC, Intel Xeon).", "r²SCAN response to a field in VASP (again, by damped steps, as the Born charges had missed their sum rule), 2 runs (98 to 101 atoms): 1,416 to 3,328 s each on 16 vCPUs (AMD EPYC, Intel Xeon).", "melt and quench on the learned potential PET-MAD-S 1.6, 2 runs (104 atoms): 4,682 to 4,737 s each on 4 vCPUs (Intel Xeon)."]}